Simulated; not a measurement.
{"formula": "AgAlCr4S8", "space_group": "F-43m", "property": "dielectric response", "method": {"name": "r²SCAN finite displacements for the vibrations and the Born charges, by forces and Berry phases, and PBEsol+U (U = 2.8 eV on Cr) perturbation theory for the electronic permittivity, at 0 K, in its magnetic order and averaged over that order's domains", "program": "dft", "known_error": "In our tests on magnetic insulators, nearly all with a U, PBEsol's electronic permittivity on its own structures was typically 17% above the measured one (17 crystals, whose mean errors ran from 5 to 40%), and in CrN, where it stood in as it does here, both permittivities were about 35% above those of one measured film."}, "notes": ["The indices and the reflectance, at normal incidence, hold well below the gap and above the vibrations, and the polarisability is by Clausius and Mossotti's relation.", "Tensors have x along a and y in the plane of a and b, and a Born tensor is that of the atom at its site's listed position, with a row for each direction of the field. An element's sites are numbered in the structure's order.", "The listed frequencies are harmonic, at Γ and transverse, with each degenerate set given once. Stability away from Γ wasn't calculated.", "The static permittivity is for a cell that keeps its shape, so it leaves out any part from a piezoelectric strain.", "The remaining notes are on the crystal's structure and ground state.", "r²SCAN can choose the wrong magnetic order, or give one to a crystal that really has none."], "caution": "Some of these results are doubtful; see the notes after them.", "structure": {"cell": {"a": 10.09}, "sites": [["Ag", "4a", 0, 0, 0], ["Al", "4c", 0.25, 0.25, 0.25], ["Cr", "16e", 0.628, 0.628, 0.628], ["S", "16e", 0.3816, 0.3816, 0.3816], ["S", "16e", 0.8607, 0.8607, 0.8607]], "relaxed_in": "r²SCAN", "starting_structure": "a calculated one from the Materials Project"}, "values": {"static_permittivity": 12.1, "electronic_permittivity": 9.75, "ionic_permittivity": 2.4, "refractive_index": 3.12, "principal_refractive_indices": [3.122, 3.122, 3.122], "birefringence": 0.0, "reflectance_below_the_gap": 0.265, "electronic_polarisability_Å3_per_formula_unit": 45.6, "static_permittivity_tensor": [[12.1, 0, 0], [0, 12.1, 0], [0, 0, 12.1]], "electronic_permittivity_tensor": [[9.75, 0, 0], [0, 9.75, 0], [0, 0, 9.75]], "born_charges_e": [{"site": "Ag", "mean": 0.73}, {"site": "Al", "mean": 3.02}, {"site": "Cr", "mean": 2.2, "tensor": [[2.2, 0.56, 0.56], [0.56, 2.2, 0.56], [0.56, 0.56, 2.2]]}, {"site": "S1", "mean": -1.99, "tensor": [[-1.99, -0.17, -0.17], [-0.17, -1.99, -0.17], [-0.17, -0.17, -1.99]]}, {"site": "S2", "mean": -1.15, "tensor": [[-1.15, 0.22, 0.22], [0.22, -1.15, 0.22], [0.22, 0.22, -1.15]]}], "infrared_active_frequencies_cm-1": [95, 173, 245, 299, 336, 382, 397], "permittivity_that_each_adds": [0.11, 0.0, 0.2, 0.54, 0.62, 0.1, 0.82], "other_optical_frequencies_cm-1": [132, 197, 225, 242, 292, 312, 315, 370, 403], "highest_polar_longitudinal_frequency_cm-1": 419}, "ground_state": {"method": "r²SCAN", "program": "dft", "energy_above_hull_meV_per_atom": 0, "magnetic_order": "antiferromagnetic"}, "notes_on_the_results": {"notes": ["Those differ slightly, which adds to the error of any difference between the runs, and can by itself fail a check.", "Perturbation theory here doesn't take r²SCAN with spin, so the electronic permittivity is PBEsol+U's, on the same structure. HSE06 gave no electronic permittivity. The response to a field didn't converge with the k-points of our usual mesh, and no finer one was run. So PBEsol stood in for HSE06, with a U of 2.8 eV on Cr. In our tests PBEsol+U's value was 8 to 34% above HSE06's in seven magnets, and 81% in one with a narrow gap, so it doesn't compare well with another crystal's in HSE06.", "Of the 2.40 that the ions add to the mean permittivity, 0.82 comes from the vibration at 397 cm⁻¹ (kinetic energy 53% Al and 45% S), 0.62 from that at 336 cm⁻¹ (61% S and 37% Cr) and 0.54 from that at 299 cm⁻¹ (66% S and 25% Cr). The lowest vibration that adds 0.1 or more is at 95 cm⁻¹ (72% Ag, 16% S and 11% Cr), and adds 0.11. The polar vibrations' mean frequency, weighted by what each adds and taken over inverse squares, is 268 cm⁻¹.", "The lowest optical vibration's kinetic energy is 72% Ag, 16% S and 11% Cr, and the highest one's 93% S.", "For comparison, the crystal was relaxed again and calculated wholly in PBEsol, with a U of 2.8 eV on Cr. Its volume there is 1.5% smaller. Its gap on the k-mesh is then 1.28 eV. That gives a mean electronic permittivity of 9.83 and a static one of 11.7, with the lowest vibration at 95 cm⁻¹. That relaxation, and any run in PBEsol with phonons or Berry phases, count in this record's times, but not in its values.", "A separate calculation in HSE06, on the structure that is given, and free to go on to a finer k-mesh, gave a mean electronic permittivity of 7.55.", "The remaining notes are on the crystal's structure and ground state.", "In its magnetic order, a distortion strains the crystal by up to 0.2%, which is averaged out in the structure that is given.", "Without a U, the gap in r²SCAN of a compound with moments on an open d shell can be several times too narrow."]}, "run_times": {"this_property": ["r²SCAN finite-difference Γ-point phonons with their ground state (28 atoms, 36 k-points, spin-polarised): 8.8 min on 16 vCPUs (AMD EPYC).", "r²SCAN single point with Berry-phase polarisation, 17 runs (28 atoms, 48 k-points, spin-polarised): 22 to 46 s each on 16 vCPUs (AMD EPYC), summing to 10 min.", "HSE06 single point (28 atoms, 8 k-points, spin-polarised): 53 s on 16 vCPUs (AMD EPYC).", "HSE06 DFPT permittivity and Born charges with their ground state (28 atoms, 8 k-points, spin-polarised): 31 min on 32 vCPUs (AMD EPYC).", "PBEsol+U single point, 2 runs (28 atoms, spin-polarised): 41 s (36 k-points) and 68 s (72 k-points) on 4 vCPUs (AMD EPYC).", "PBEsol+U single point (28 atoms, 72 k-points, spin-polarised): 58 s on 4 vCPUs (AMD EPYC).", "PBEsol+U single point with band energies, 2 runs (28 atoms, 72 k-points, spin-polarised): 23 s (bands at 6 k-points) and 38 s (bands at 29 k-points) on 16 vCPUs (AMD EPYC).", "PBEsol+U DFPT permittivity and Born charges with their ground state (28 atoms, 8 k-points, spin-polarised): 1.7 min on 16 vCPUs (AMD EPYC).", "PBEsol+U DFPT permittivity and Born charges with their ground state (28 atoms, 75 k-points, further k-points of its own for the field's response, spin-polarised): 2.7 min on 16 vCPUs (AMD EPYC).", "PBEsol+U relaxation (28 atoms, 36 k-points, spin-polarised, 5 steps): 26 s on 16 vCPUs (AMD EPYC).", "PBEsol+U single point with band energies, 2 runs (28 atoms, 72 k-points, spin-polarised): 27 s (bands at 6 k-points) and 45 s (bands at 29 k-points) on 16 vCPUs (AMD EPYC).", "PBEsol+U DFPT Γ-point phonons, permittivity and Born charges with their ground state (28 atoms, 75 k-points, further k-points of its own for the field's response, spin-polarised): 7.7 min on 16 vCPUs (AMD EPYC).", "Together these used 26 vCPU-hours."]}}